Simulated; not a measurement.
{"formula": "SrBe(OH)4", "space_group": "I4_1/acd", "property": "lattice thermal conductivity", "of": {"temperature_K": 300}, "method": {"name": "the phonons' Boltzmann equation by relaxation times, with three-phonon and isotope scattering, and wave-like tunnelling between branches, on forces from r²SCAN", "program": "The DFT code and phono3py 4.13, with our own scripts for the force constants", "known_error": "In our tests near 300 K, some in PBEsol, crystals that were too anharmonic for this method or had imaginary modes came out at 0.3 to 4 times the measured value."}, "notes": ["Hydrogen's zero-point motion is large, and its effect on the force constants is left out. An element's sites are numbered in the order in which the structure lists them.", "Wavevectors q are in the reciprocal axes of the conventional cell.", "The remaining notes are on the crystal's structure and ground state.", "The gap in r²SCAN is typically 20 to 30% too narrow, by our tests."], "caution": "Some of these results are doubtful; see the notes after them.", "values": {"conductivity_W_per_m_K": null}, "structure": {"origin_choice": 2, "cell": {"a": 9.492, "c": 17.11}, "sites": [["Sr", "8a", 0, 0.25, 0.375], ["Sr", "8b", 0, 0.25, 0.125], ["Be", "16e", 0.0353, 0, 0.25], ["O", "32g", 0.0636, 0.0031, 0.8285], ["O", "32g", 0.1053, 0.1227, 0.0053], ["H", "32g", 0.1005, 0.0294, 0.984], ["H", "32g", 0.1633, 0.0111, 0.8196]], "relaxed_in": "r²SCAN", "starting_structure": "a measured one from the Crystallography Open Database"}, "ground_state": {"method": "r²SCAN", "program": "dft", "energy_above_hull_meV_per_atom": 0, "magnetic_order": "none"}, "notes_on_the_results": {"notes": ["The conductivity isn't settled, since the fitted force constants give imaginary phonons, among them one of 22i cm⁻¹ at q = (1/2, 0, 0) (in the Brillouin zone of I4_1/acd), moving the atoms mostly perpendicular to c, with 54% of its kinetic energy on Sr (45% on Sr1), 30% on O (23% on O1) and 13% on H, so the crystal may be unstable at 0 K in this method, though the error from the fit or the k-points can be as large in a soft mode.", "With the imaginary modes simply left out, phono3py gives 7.9 W/(m K) at 300 K, as a mean over directions, with principal values from 2.7 to 11. That is by relaxation times and tunnelling, and without four-phonon scattering. It may be far off, and counts as no value. In our test in DFT, five real crystals with modes of up to 110i cm⁻¹ came out at 0.3 to 1.9 times their measured conductivities.", "Its harmonic spectrum, by frozen waves, leaves it unsettled whether any mode is imaginary. The lowest came out at 22i cm⁻¹ at q = (1/3, 0, 1/3)."]}, "run_times": {"this_property": ["Drawing of randomly displaced supercells: 6 s on 4 vCPUs (AMD EPYC).", "r²SCAN single point, 22 runs: from 15 s (240 atoms, 2 k-points) to 53 s (400 atoms, 2 k-points) on 16 vCPUs (AMD EPYC), summing to 12 min.", "r²SCAN DFPT permittivity and Born charges with their ground state (80 atoms, 16 k-points, further k-points of its own for the field's response): 36 s on 16 vCPUs (AMD EPYC).", "phono3py, harmonic phonons, after a fit of force constants to given forces (80 atoms, 150 q-points): 4.7 min on 16 vCPUs (AMD EPYC).", "phono3py, phonon Boltzmann transport by relaxation times with three-phonon scattering, after a fit of force constants to given forces (80 atoms, 150 q-points): 30 min on 16 vCPUs (AMD EPYC).", "Together these used 13 vCPU-hours."]}}